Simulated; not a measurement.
{"formula": "Ba3TiS5", "space_group": "I4/mcm", "property": "point defect", "of": {"defect": "Ta on Ti's site"}, "method": {"name": "HSE06 supercell at one k-point, with the atoms held where r²SCAN+rVV10 left them after a search in PBEsol, and corrected for its size", "program": "VASP 6.6.1, with our DFT code for the band gap and the permittivities, and pydefect 0.10.1 for the correction", "known_error": "Twenty donors' levels were 0.13 eV from measured ones on average, but the eight deeper than 0.1 eV were 0.3 off and the worst 1.2."}, "notes": ["Charges from +1 to −1 were calculated, in a supercell of 72 atoms whose images lie 11.9 Å apart. There, at one mean-value k-point, away from Γ, VASP relaxed nine defect structures with PBEsol, and then, with r²SCAN+rVV10, the best at each charge that the defect held. A relaxation stops, often at its first step in the second functional, once it is predicted to gain under 4 meV more in the first or 8 meV in the second, and that gain is counted. One that runs out of steps may have up to 50 meV left. The size correction (after Kumagai and Oba) uses a static permittivity of 14 to 24 by axis.", "Only the nearest neighbours are listed, so longer bonds may be left out.", "The remaining notes are on the crystal's structure and ground state.", "The gap in r²SCAN+rVV10 is typically 20 to 30% too narrow, by our tests."], "caution": "Some of these results are doubtful; see the notes after them.", "structure": {"cell": {"a": 8.421, "c": 13.869}, "sites": [["Ba", "4a", 0, 0, 0.25], ["Ba", "8h", 0.1612, 0.6612, 0], ["Ti", "4b", 0, 0.5, 0.25], ["S", "4c", 0, 0, 0], ["S", "16l", 0.1492, 0.6492, 0.3478]], "relaxed_in": "r²SCAN+rVV10", "starting_structure": "a measured one from the Crystallography Open Database"}, "values": {"host_band_gap_eV": 2.21, "stable_charges": [1, 0], "further_charges_may_be_stable": true, "transition_levels": [{"charges": "+1/0", "above_valence_band_eV": null, "below_conduction_band_eV": null}]}, "ground_state": {"method": "r²SCAN+rVV10", "program": "our DFT code", "energy_above_hull_meV_per_atom": 0, "magnetic_order": "none"}, "notes_on_the_results": {"notes": ["VASP then ran HSE06 on three of the defect's structures and on the perfect cell, with the atoms held. Those are the states that were stable in r²SCAN or might become so, with any other spin that lay lowest in PBEsol but that neither of the two could hold, and the hybrid hasn't tested any other charge. The valence-band top is the perfect cell's highest level, moved by r²SCAN's step from its k-point to the true top, and the gap of 2.2 eV is HSE06's by our DFT code.", "As the Fermi level rises through the gap, the defect's charge goes from +1 to 0. (+1/0) isn't settled: at a charge of 0, the study in r²SCAN, with self-interaction taken out, traps its electron, and the hybrid binds it less than that study does, and by under 0.6 eV if at all, on a structure from that study. It isn't known whether the defect can turn negative.", "Counting from the valence-band top, the study from r²SCAN+rVV10's energies, in the same gap, has (+1/0) at 1.86 eV. That study's energy at a charge of 0 isn't plain r²SCAN's, whose self-interaction tends to spread a carrier. The trapped electron's energy is taken from its orbital, as calculated in the same structure without that carrier. Not all of that study's levels are settled.", "At a charge of +1, it has 4 S at 2.26 Å, where Ti had 4 S at 2.24 Å.", "With self-interaction taken out, the study in r²SCAN traps an electron 0.34 eV from the conduction-band bottom, at a charge of 0. Methods can differ by half an eV or more on such a carrier, even on one structure.", "Where Ta has a partly filled d or f shell, its levels are less sure, since its structures and spins come from semilocal functionals, and a hybrid too can misplace such a shell. At a charge of −1 the extra electrons spread widely from each of the search's usual starting structures that settled in PBEsol, whose conduction band lies too low. So three distorted starting structures were relaxed again at a k-point where that band lies 0.29 eV higher. None gave a settled structure with those electrons localised in the gap. A DX centre isn't ruled out.", "These further numbers aren't settled. A state at a charge of 0 isn't counted, since a carrier is bound less than in r²SCAN with its self-interaction taken out. If it is counted, then by HSE06's own states, at +1 and 0, (+1/0) lies 0.18 eV below the conduction-band bottom.", "No starting structure put a second electron into the first one's distortion, so a state with two may lie lower than any here, which would deepen its level or add one."]}, "run_times": {"this_property": ["Our DFT code, r²SCAN single point, 2 runs (18 atoms): 11 s (3×3×3 k-mesh) and 15 s (75 k-points) on 4 vCPUs (AMD EPYC).", "Our DFT code, r²SCAN single point with band energies (18 atoms, 3×3×3 k-mesh, bands at 38 k-points): 11 s on 16 vCPUs (AMD EPYC).", "Our DFT code, r²SCAN single point with band energies, 2 runs (18 atoms): 17 s (75 k-points, bands at 4 k-points) and 19 s (3×3×3 k-mesh, bands at 17 k-points) on 4 vCPUs (AMD EPYC).", "Our DFT code, HSE06 single point with band energies (18 atoms, 3×3×3 k-mesh, bands at 3 k-points): 1.9 min on 16 vCPUs (AMD EPYC).", "Our DFT code, r²SCAN DFPT Γ-point phonons, permittivity and Born charges with their ground state (18 atoms, 32 k-points, further k-points of its own for the field's response): 56 s on 16 vCPUs (AMD EPYC).", "pydefect, finite-size charge corrections, 14 runs: 3 to 6 s each on 4 vCPUs (AMD EPYC), summing to 48 s.", "Its runs, timed or not, include those on the perfect crystal, and the semilocal search for the defect's structures."]}}